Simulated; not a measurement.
{"formula": "BaNpO3", "space_group": "Pnma", "property": "Bader charges", "method": {"name": "r²SCAN+U (U = 1 eV on Np), with Bader's analysis of the density", "program": "our DFT code", "known_error": "In our tests on over 100 crystals, our DFT code's and VASP's mean charges of an element differed by 0.01 e in the median, and by about 0.3 e at most, in perchlorates, where our DFT code's match a calculation with all the electrons."}, "notes": ["A Bader charge is not an oxidation state: in a salt it's usually smaller, and in an alloy it also counts how the atoms share the space.", "Our own script averages the atoms' charges, and gives any maximum of the density on a bond between two like atoms of a non-metal or metalloid to those atoms.", "The values leave out spin–orbit coupling.", "The remaining notes are on the crystal's structure and ground state.", "The ground state's moments on neptunium are the spins alone, without the orbital moments that spin–orbit coupling brings. The real moments on neptunium, and their order, may be quite different, or they may vanish.", "With spin–orbit coupling a gap in r²SCAN+U is usually too narrow, so it needn't be nearer the real one than the gap without.", "r²SCAN+U can choose the wrong magnetic order, or give one to a crystal that really has none."], "caution": "The crystal's structure or ground state is in some doubt; see the notes after the results.", "values": {"mean_charges_e": {"Ba": 1.57, "Np": 2.47, "O": -1.34}, "mean_basin_volumes_Å3": {"Ba": 24.1, "Np": 16.3, "O": 15.1}}, "structure": {"cell": {"a": 6.233, "b": 8.788, "c": 6.248}, "sites": [["Ba", "4c", 0.0197, 0.25, 0.4928], ["Np", "4a", 0, 0, 0], ["O", "4c", 0.4853, 0.25, 0.5786], ["O", "8d", 0.2241, 0.5426, 0.7245]], "relaxed_in": "r²SCAN+U (U = 1 eV on Np)", "starting_structure": "a calculated one from the Open Quantum Materials Database"}, "ground_state": {"method": "r²SCAN+U", "program": "our DFT code", "energy_above_hull_meV_per_atom": 0, "magnetic_order": "antiferromagnetic"}, "notes_on_the_results": {"notes": ["The remaining notes are on the crystal's structure and ground state.", "Learned potentials relaxed some other structures of this formula and put them higher, and DFT didn't calculate them, so one may still be lower."]}, "run_times": {"this_property": ["Our DFT code, r²SCAN+U single point with Bader charges (20 atoms, 120 k-points, spin-polarised): 2.3 min on 16 vCPUs (Intel Xeon)."]}}